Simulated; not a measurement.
{"material": "Cd(0001) on ZrO₂(210) (polar orthorhombic hafnia structure)", "family": "metal films on oxides and halides", "design": {"metal": "Cd(0001)", "substrate": "o-ZrO2(210)"}, "interface": "Cd(0001) on ZrO₂(210) (polar orthorhombic hafnia structure)", "metal_structure": "hcp", "model": "A clean film on a clean face, at 0 K. It is strained to a common cell with at least six of its atoms to a layer, and never to a smaller one or a multiple of that, even where the two lattices match, so it usually meets the face at many different sites. The work of adhesion is the work to part them, or twice the metal's surface energy if that is less. The contact angle follows from it by the Young–Dupré equation.", "method": "r²SCAN+rVV10 with PAW at 450 eV, in the DFT code. The learned potential PET-MAD searched for the face's reconstruction and the film's placing, and DFT relaxed the lowest that it found, with the ceramic's lower half held and the film's outer layers rigid. There is no dipole correction. Each material's crystal and surface energy, and an insulator's band edges, were calculated once beforehand, and aren't among this design's timed runs.", "check_against_measurements": {"summary": "The work of adhesion was compared with published wetting, mostly read at second hand (Harding 1970, Ogino 1973, Li 1992, Gladkikh 2015, and others). Nearly all is of liquid drops, whose works were divided by 0.78, the median ratio of the liquids' measured tensions to the calculated surface energies. On 46 pairs, changes were 0.73 J/m² off, against 0.84 for predicting none, but changes of substrate alone were no better than predicting none, and Fe, Co and Ni on silica came out about 1 J/m² too low. So the least change is supported only for a change of metal. A single contact angle, fitted to all pairs, does better, at 0.60. Pairs that reacted in the laboratory were left out, though some are allowed here, such as Ti on MgO. The angle was not scored, and the height and the barrier are unchecked. Three pairs that were found later, on Y₂O₃ and BaTiO₃, were missed by 0.4 to 0.6 J/m², and leave those figures nearly as they are. Only 16 of the listed crystals were compared, so the rest are unchecked, as are films of Sb, Bi and compounds.", "properties": {"work of adhesion": {"bar": "missed, with an error in a change of 0.73 J/m² where at most 0.45 was allowed, and 73% of signs right where 80% were needed", "least_change_taken_as_resolved": "0.8 J/m²"}}, "failed": {"a work of adhesion's change between two substrates": "an error in a change of 0.68 J/m², against a bar of 0.45 and 0.60 for predicting no change"}}, "work_of_adhesion_J_per_m2": 0.7, "work_to_part_J_per_m2": 0.7, "work_to_part_before_sides_relax_J_per_m2": 0.84, "work_to_part_by_PET_MAD_J_per_m2": 0.45, "given_back_as_sides_relax_J_per_m2": {"film": 0.04, "ceramic": 0.09}, "contact_angle_degrees": 58, "metal_surface_energy_J_per_m2": 0.46, "ceramic_surface_energy_mean_of_both_faces_J_per_m2": 1.75, "first_layer_above_highest_ceramic_atom_angstrom": 2.41, "first_layer_to_nearest_ceramic_atom": {"Cd–O": {"least_angstrom": 2.28, "mean_angstrom": 3.16, "film_atoms": 8, "film_atoms_near_the_least": 2, "near_means_within_angstrom": 0.35}, "Cd–Zr": {"least_angstrom": 3.39, "mean_angstrom": 3.62, "film_atoms": 8, "film_atoms_near_the_least": 7, "near_means_within_angstrom": 0.35}}, "in_the_top_angstrom_of_a_cell_of_the_bare_face": "4 O and 2 Zr", "area_angstrom2": 58.0, "film_principal_strains": [-0.0113, -0.039], "angle_as_laid_between_film_shortest_in_plane_bond_and_face_shortest_repeat_degrees": 29.3, "k_mesh": [5, 2, 1], "electron_barrier_with_HSE06_edges_eV": 1.8, "ceramic_HSE06_gap_on_its_mesh_eV": 5.52, "barrier_range_over_the_middle_atoms_eV": 0.71, "barrier_definition": "The bulk's HSE06 conduction edge, lined up on the electrostatic potential at the slab's middle atoms, less the slab's r²SCAN+rVV10 Fermi level. The range is the span of those atoms' line-ups. That span is between single sites of a thin, relaxed slab, and isn't the mean's error. In 173 test designs the innermost atoms alone moved the mean by at most about 0.25 eV.", "bulk_HSE06_and_r2SCAN_edges_seconds_on_16_CPUs": 137, "crystals": ["ZrO₂ is indexed in Pca21, with a = 5.271 Å, b = 5.061 Å, c = 5.084 Å, as DFT relaxed it. It started from the Materials Project's entry mp-556605, which PET-MAD relaxed first."], "structure_relaxed_by_PET_MAD": {"cell_angstrom": [[0.0, 5.084, 0.0], [-11.413, 0.0, 0.0], [0.0, 0.0, 31.183]], "elements": ["O", "Zr", "Zr", "O", "O", "O", "O", "O", "O", "Zr", "Zr", "O", "O", "Zr", "Zr", "O", "O", "O", "O", "O", "O", "Zr", "Zr", "O", "O", "Zr", "Zr", "O", "O", "O", "O", "O", "O", "Zr", "Zr", "O", "O", "Zr", "Zr", "O", "O", "O", "O", "O", "O", "Zr", "Zr", "O", "Cd", "Cd", "Cd", "Cd", "Cd", "Cd", "Cd", "Cd", "Cd", "Cd", "Cd", "Cd", "Cd", "Cd", "Cd", "Cd", "Cd", "Cd", "Cd", "Cd", "Cd", "Cd", "Cd", "Cd", "Cd", "Cd", "Cd", "Cd", "Cd", "Cd", "Cd", "Cd"], "positions_angstrom": [[-1.14, 0.905, 5.537], [-11.19, 2.089, 6.309], [-5.427, 0.148, 6.143], [-6.975, 1.186, 5.5], [-3.834, 1.357, 6.306], [-3.708, 3.948, 6.546], [-9.582, 0.937, 6.485], [-9.53, 3.463, 6.622], [-6.193, 3.498, 6.89], [-7.883, 2.297, 6.917], [-2.206, 0.11, 7.046], [-0.918, 3.475, 7.254], [-5.745, 0.954, 7.963], [-4.341, 2.63, 7.973], [-9.827, 4.919, 8.22], [-0.275, 0.998, 8.043], [-8.247, 1.211, 8.626], [-8.144, 3.771, 8.846], [-2.832, 1.285, 8.72], [-2.765, 3.809, 9.026], [-10.61, 3.28, 9.332], [-1.084, 2.549, 9.271], [-6.64, 0.007, 9.559], [-5.507, 3.253, 9.575], [-10.088, 0.747, 10.326], [-8.913, 2.492, 10.34], [-3.0, 0.06, 10.593], [-4.905, 0.757, 10.588], [-1.353, 1.307, 10.92], [-1.266, 3.86, 11.171], [-7.381, 1.209, 11.095], [-7.284, 3.739, 11.28], [-3.808, 3.57, 11.872], [-5.653, 2.431, 11.656], [-11.158, 0.06, 11.953], [-9.808, 3.45, 11.964], [-3.19, 0.95, 12.671], [-1.896, 2.649, 12.786], [-7.602, 4.888, 12.928], [-9.345, 0.921, 13.044], [-5.986, 0.978, 13.305], [-5.916, 3.544, 13.403], [-0.418, 1.384, 13.372], [-0.297, 3.87, 13.619], [-8.477, 3.677, 14.349], [-10.13, 2.64, 13.83], [-4.339, 4.715, 13.663], [-2.938, 3.43, 14.364], [-11.932, 6.104, 16.68], [-10.598, 8.634, 17.305], [-14.782, 6.119, 17.158], [-13.404, 8.669, 16.426], [-17.627, 6.143, 16.602], [-16.308, 8.68, 17.23], [-20.478, 6.102, 17.177], [-19.134, 8.653, 16.481], [-13.506, 7.038, 19.9], [-12.105, 9.583, 19.852], [-16.375, 7.009, 19.892], [-14.939, 9.565, 20.014], [-19.214, 7.033, 19.95], [-17.802, 9.567, 19.92], [-10.668, 7.027, 20.038], [-20.643, 9.574, 19.958], [-12.113, 6.19, 22.897], [-10.687, 8.732, 22.897], [-14.967, 6.19, 22.897], [-13.54, 8.732, 22.897], [-17.82, 6.19, 22.897], [-16.393, 8.732, 22.897], [-20.673, 6.19, 22.897], [-19.246, 8.732, 22.897], [-13.54, 7.037, 25.683], [-12.113, 9.579, 25.683], [-16.393, 7.037, 25.683], [-14.966, 9.579, 25.683], [-19.246, 7.037, 25.683], [-17.82, 9.579, 25.683], [-10.687, 7.037, 25.683], [-20.673, 9.579, 25.683]]}, "structure_relaxed_by_DFT": {"cell_angstrom": [[0.0, 5.084, 0.0], [-11.413, 0.0, 0.0], [0.0, 0.0, 31.183]], "elements": ["O", "Zr", "Zr", "O", "O", "O", "O", "O", "O", "Zr", "Zr", "O", "O", "Zr", "Zr", "O", "O", "O", "O", "O", "O", "Zr", "Zr", "O", "O", "Zr", "Zr", "O", "O", "O", "O", "O", "O", "Zr", "Zr", "O", "O", "Zr", "Zr", "O", "O", "O", "O", "O", "O", "Zr", "Zr", "O", "Cd", "Cd", "Cd", "Cd", "Cd", "Cd", "Cd", "Cd", "Cd", "Cd", "Cd", "Cd", "Cd", "Cd", "Cd", "Cd", "Cd", "Cd", "Cd", "Cd", "Cd", "Cd", "Cd", "Cd", "Cd", "Cd", "Cd", "Cd", "Cd", "Cd", "Cd", "Cd"], "positions_angstrom": [[-1.14, 0.905, 5.537], [-11.19, 2.089, 6.309], [-5.427, 0.148, 6.143], [-6.975, 1.186, 5.5], [-3.834, 1.357, 6.306], [-3.708, 3.948, 6.546], [-9.582, 0.937, 6.485], [-9.53, 3.463, 6.622], [-6.193, 3.498, 6.89], [-7.883, 2.297, 6.917], [-2.206, 0.11, 7.046], [-0.918, 3.475, 7.254], [-5.745, 0.954, 7.963], [-4.341, 2.63, 7.973], [-9.827, 4.919, 8.22], [-0.275, 0.998, 8.043], [-8.247, 1.211, 8.626], [-8.144, 3.771, 8.846], [-2.832, 1.285, 8.72], [-2.765, 3.809, 9.026], [-10.61, 3.28, 9.332], [-1.084, 2.549, 9.271], [-6.64, 0.007, 9.559], [-5.507, 3.253, 9.575], [-10.087, 0.741, 10.298], [-8.913, 2.487, 10.352], [-2.998, 0.059, 10.608], [-4.902, 0.761, 10.563], [-1.342, 1.304, 10.907], [-1.256, 3.86, 11.15], [-7.374, 1.216, 11.079], [-7.267, 3.745, 11.279], [-3.803, 3.574, 11.853], [-5.636, 2.431, 11.67], [-11.148, 0.055, 11.952], [-9.801, 3.449, 11.943], [-3.198, 0.957, 12.644], [-1.886, 2.645, 12.775], [-7.585, 4.89, 12.929], [-9.34, 0.929, 13.004], [-5.961, 0.99, 13.273], [-5.896, 3.556, 13.409], [-0.413, 1.372, 13.371], [-0.276, 3.865, 13.588], [-8.474, 3.686, 14.296], [-10.122, 2.625, 13.832], [-4.324, 4.722, 13.684], [-2.91, 3.429, 14.317], [-12.14, 6.121, 16.522], [-10.758, 8.688, 17.019], [-14.997, 6.156, 16.832], [-13.562, 8.69, 16.475], [-17.839, 6.158, 16.604], [-16.453, 8.679, 16.962], [-20.702, 6.132, 16.883], [-19.269, 8.688, 16.493], [-13.523, 7.014, 19.523], [-12.114, 9.555, 19.679], [-16.387, 7.007, 19.682], [-14.95, 9.551, 19.545], [-19.236, 7.022, 19.596], [-17.816, 9.567, 19.6], [-10.685, 6.996, 19.643], [-20.651, 9.546, 19.576], [-12.082, 6.196, 22.447], [-10.656, 8.738, 22.447], [-14.935, 6.196, 22.447], [-13.509, 8.738, 22.447], [-17.789, 6.196, 22.447], [-16.362, 8.738, 22.447], [-20.642, 6.196, 22.447], [-19.215, 8.738, 22.447], [-13.509, 7.043, 25.232], [-12.082, 9.586, 25.232], [-16.362, 7.043, 25.232], [-14.935, 9.586, 25.232], [-19.215, 7.043, 25.232], [-17.788, 9.586, 25.232], [-10.656, 7.043, 25.232], [-20.642, 9.586, 25.232]]}, "run_times": ["search of a film's placings with PET-MAD (80 atoms): 65 s on 16 vCPUs (AMD EPYC).", "r²SCAN+rVV10 relaxation of a slab, 5 runs (32 to 80 atoms): 85 to 396 s each on 16 vCPUs (AMD EPYC, Intel Xeon).", "r²SCAN+rVV10 levels of a slab (80 atoms): 48 s on 16 vCPUs (AMD EPYC)."]}